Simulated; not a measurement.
{"formula": "K2CdZrO4", "space_group": "P2/m", "property": "relaxed structure and formation energy", "method": {"name": "r²SCAN", "program": "dft", "known_error": "On oxides and halides in our tests, it missed measured formation enthalpies by 0.07 eV per atom and volumes by 1% on average. Its competing phases and elements may have used any of our builds. Put on one zero, their energies agreed within 0.13 meV per atom in nine of ten, but about one magnetic run in fifty ended in another state."}, "notes": ["A learned potential took the relaxation's first steps, and DFT finished it. No distortion of lower symmetry was looked for, except any that an order of spins or orbitals brings, so the crystal may be unstable against one.", "The hull is built from a list of measured and predicted phases of these elements, in the same method. Most of those were relaxed by a learned potential and then loosely by DFT, which in a few left the potential's cell as it was.", "In our tests the cohesive energies of 22 transition metals missed by 0.4 eV per atom on average, and a compound carries its elements' errors in proportion.", "A label such as K1 counts that element's sites, in the structure's order.", "The formation energy is relative to bcc K, hcp Cd, ω-Zr (lower in r²SCAN than its usual form) and O₂ molecules.", "Our list of phases has no other structure of this formula, so none was compared.", "The gap in r²SCAN is typically 20 to 30% too narrow, by our tests."], "values": {"formation_energy_eV_per_atom": -2.32, "energy_above_hull_meV_per_atom": 14, "cohesive_energy_eV_per_atom": 4.8, "band_gap_eV": 3.04, "gap_is_direct": false, "least_direct_gap_eV": 3.54, "density_g_per_cm3": 4.82, "volume_Å3_per_atom": 14.9, "magnetic_order": "none", "dimensions_of_bonding": 3, "is_polar": false, "nearest_neighbours_Å": {"Zr–O": 2.11, "Cd–O": 2.3, "K–O": 2.62}, "neighbours": {"K1": "6 O (4 at 2.76 and 2 at 2.93 Å) [KO₆ octahedron, angles 73 to 107°]", "K2": "6 O (2 at 2.62 and 4 at 2.67 Å)", "Cd": "6 O (4 at 2.30 and 2 at 2.47 Å) [CdO₆ octahedron, angles 78 to 102°]", "Zr": "6 O (2 at 2.11 and 4 at 2.16 Å) [ZrO₆ octahedron, angles 80 to 100°]", "O1": "1 Zr at 2.11 Å, 2 Cd at 2.30 Å and 3 K (2 at 2.67 and 1 at 2.93 Å)", "O2": "2 Zr at 2.16 Å (100° apart), 1 Cd at 2.47 Å and 3 K (1 at 2.62 and 2 at 2.76 Å)"}, "shortest_distances_of_other_pairs_Å": {"K–K": 3.3, "Cd–Cd": 3.3, "Zr–Zr": 3.3, "Cd–Zr": 3.38, "K–Cd": 3.61, "K–Zr": 3.61}, "lowest_mixture_of_other_formulas": [{"formula": "K2ZrO3", "space_group": "P6_3/mcm", "share_of_atoms": 0.75, "formation_energy_eV_per_atom": -2.694, "structure_is_by_analogy": true}, {"formula": "CdO", "space_group": "Fm-3m", "share_of_atoms": 0.25, "formation_energy_eV_per_atom": -1.257, "structure_is_from": "the Materials Project"}], "energy_above_that_mixture_meV_per_atom": 14}, "structure": {"cell": {"a": 5.894, "b": 3.304, "c": 6.464, "beta": 108.71}, "sites": [["K", "1a", 0, 0, 0], ["K", "1e", 0.5, 0.5, 0], ["Cd", "1f", 0, 0.5, 0.5], ["Zr", "1g", 0.5, 0, 0.5], ["O", "2m", 0.2592, 0, 0.6814], ["O", "2n", 0.3022, 0.5, 0.3098]], "relaxed_in": "r²SCAN", "before_relaxation": {"source": "a calculated one from the Alexandria database", "space_group": "P2/m", "cell": {"a": 6.014, "b": 3.343, "c": 6.552, "beta": 109.21}, "sites": [["K", "1a", 0, 0, 0], ["K", "1e", 0.5, 0.5, 0], ["Cd", "1f", 0, 0.5, 0.5], ["Zr", "1g", 0.5, 0, 0.5], ["O", "2m", 0.2601, 0, 0.6802], ["O", "2n", 0.3039, 0.5, 0.3078]]}}, "notes_on_the_results": {"notes": ["Through its 6 O, Cd shares edges with 2 Cd and 4 Zr. Through its 6 O, Zr shares edges with 4 Cd and 2 Zr. That count leaves out K.", "The K₂ZrO₃ in the mixture lies 5 meV per atom below a measured form, which is in space group Pnma (COD 1527399).", "No moments survive from a start with parallel spins.", "The band gap is indirect, from the zone-boundary point k = (0.5, 0, 0) to Γ. The least direct gap lies at Γ. Here k is in the reciprocal axes of the conventional cell."]}, "run_times": {"relaxation_and_ground_state": ["The learned potential PET-MAD, first guess at the structure, which DFT may not use (8 atoms): 15 s on 4 vCPUs (AMD EPYC).", "r²SCAN single point, 2 runs (8 atoms): 13 s (80 k-points, spin-polarised) and 16 s (320 k-points) on 4 vCPUs (Intel Xeon).", "r²SCAN relaxation (8 atoms, 80 k-points, 5 steps): 13 s on 4 vCPUs (Intel Xeon).", "r²SCAN single point with band energies, 2 runs (8 atoms, 80 k-points): 6 s (bands at 22 k-points) and 17 s (bands at 169 k-points) on 4 vCPUs (Intel Xeon).", "Together these used 5.3 vCPU-minutes."]}}